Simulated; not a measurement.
{"formula": "Ca2CdAs2", "space_group": "Cmc2_1", "property": "relaxed structure and formation energy", "method": {"name": "r²SCAN+rVV10", "program": "dft", "known_error": "On compounds with a large volume per atom in our tests, it missed measured formation enthalpies by 0.06 eV per atom and volumes by 1.7% on average. Its competing phases and elements may have used any of our builds. Put on one zero, their energies agreed within 0.13 meV per atom in nine of ten, but about one magnetic run in fifty ended in another state."}, "notes": ["A learned potential took the relaxation's first steps, and DFT finished it. No distortion of lower symmetry was looked for, except any that an order of spins or orbitals brings, so the crystal may be unstable against one.", "The hull is built from a list of measured and predicted phases of these elements, in the same method. Most of those were relaxed by a learned potential and then loosely by DFT, which in a few left the potential's cell as it was.", "A label such as Ca1 counts that element's sites, in the structure's order.", "The formation energy is relative to fcc Ca, hcp Cd and grey As.", "The gap in r²SCAN+rVV10 is typically 20 to 30% too narrow, by our tests."], "structure": {"cell": {"a": 4.298, "b": 16.37, "c": 7.125}, "sites": [["Ca", "4a", 0, 0.0327, 0], ["Ca", "4a", 0, 0.2001, 0.3433], ["Cd", "4a", 0, 0.4015, 0.1643], ["As", "4a", 0, 0.1807, 0.7708], ["As", "4a", 0, 0.4356, 0.7879]], "relaxed_in": "r²SCAN+rVV10", "before_relaxation": {"source": "a measured one from the Crystallography Open Database", "space_group": "Cmc2_1", "cell": {"a": 4.316, "b": 16.506, "c": 7.142}, "sites": [["Ca", "4a", 0, 0.0319, 0], ["Ca", "4a", 0, 0.1998, 0.3371], ["Cd", "4a", 0, 0.4008, 0.1638], ["As", "4a", 0, 0.18, 0.771], ["As", "4a", 0, 0.4359, 0.7874]]}}, "values": {"formation_energy_eV_per_atom": -1.122, "energy_above_hull_meV_per_atom": 0, "cohesive_energy_eV_per_atom": 3.5, "band_gap_eV": 1.36, "gap_is_direct": true, "least_direct_gap_eV": 1.36, "density_g_per_cm3": 4.54, "volume_Å3_per_atom": 25.06, "magnetic_order": "none", "dimensions_of_bonding": 3, "is_polar": true, "nearest_neighbours_Å": {"Cd–As": 2.65, "Ca–As": 2.92}, "neighbours": {"Ca1": "5 As (1 at 2.92, 2 at 3.02 and 2 at 3.07 Å) and 4 Cd (2 at 3.26 and 2 at 3.39 Å)", "Ca2": "5 As (2 at 2.95, 1 at 3.06 and 2 at 3.12 Å) [CaAs₅ square pyramid]", "Cd": "4 As (2 at 2.65, 1 at 2.74 and 1 at 2.81 Å) and 4 Ca (2 at 3.26 and 2 at 3.39 Å) [CdAs₄ tetrahedron, angles 97 to 113°]", "As1": "2 Cd at 2.65 Å (109° apart) and 4 Ca (1 at 2.92, 2 at 2.95 and 1 at 3.06 Å)", "As2": "2 Cd at 2.74 and 2.81 Å and 6 Ca (2 at 3.02, 2 at 3.07 and 2 at 3.12 Å)"}, "shortest_distances_of_other_pairs_Å": {"Ca–Ca": 3.67}, "lowest_mixture_of_other_formulas": [{"formula": "Ca4As3", "space_group": "Pbam", "share_of_atoms": 0.56, "formation_energy_eV_per_atom": -1.383, "structure_is_from": "the Materials Project"}, {"formula": "CaCd2As2", "space_group": "P-3m1", "share_of_atoms": 0.4, "formation_energy_eV_per_atom": -0.741, "structure_is_from": "the Materials Project"}, {"formula": "Cd", "share_of_atoms": 0.04}], "energy_above_that_mixture_meV_per_atom": -51}, "measured": ["Measured at an unlisted temperature: a = 4.316 Å, b = 16.506 Å and c = 7.142 Å (Wang et al., Inorganic Chemistry, 2011; COD 4326002). The relaxed volume is 1.5% smaller. In the measured cell, the relaxed fractional coordinates put every atom within 0.04 Å of its measured place.", "Measured: band gap 1.0 eV (UV/vis absorption).", "Measured: volume 25.44 Å³/atom (296 K, diffraction)."], "notes_on_the_results": {"notes": ["Through its 5 As, Ca1 shares edges with 6 Ca and 4 Cd, and corners with 11 Ca (Ca–As–Ca 117 to 142°) and 2 Cd. Through its 5 As, Ca2 shares edges with 4 Ca and 3 Cd, and corners with 11 Ca (Ca–As–Ca 96 to 142°) and 4 Cd. Through its 4 As, Cd shares edges with 7 Ca, and corners with 6 Ca and 4 Cd (Cd–As–Cd 109 to 120°).", "Another structure of this formula, a measured one (COD 4326003) in space group Cm, lies 3 meV per atom above the crystal, which counts as a tie, and its volume is about 2% smaller.", "The relaxed crystal is itself among the listed phases, one from the Materials Project, and the Materials Project or the COD lists a sample in its space group.", "No moments survive from a start with parallel spins.", "The band gap is direct, at Γ."]}, "run_times": {"relaxation_and_ground_state": ["r²SCAN+rVV10 single point, 2 runs (10 atoms): 12 s (48 k-points, spin-polarised) and 14 s (162 k-points) on 4 vCPUs (AMD EPYC 9R45).", "r²SCAN+rVV10 relaxation (10 atoms, 48 k-points, 5 steps): 15 s on 4 vCPUs (AMD EPYC 9R45).", "r²SCAN+rVV10 single point with band energies, 2 runs (10 atoms, 48 k-points): 14 s (bands at 4 k-points) and 21 s (bands at 66 k-points) on 4 vCPUs.", "Together these used 5.1 vCPU-minutes."]}}